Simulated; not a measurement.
{"formula": "C14H28N2O8", "space_group": "P-1", "property": "relaxed structure and formation energy", "method": {"name": "r²SCAN+rVV10", "program": "dft", "known_error": "On molecular and organic crystals with hydrogen in our tests, none with a Hubbard U, it put 14 formation energies 0.1 eV per atom below their measured enthalpies, and made volumes 5% too small, on average. Its competing phases and elements may have used any of our builds. Put on one zero, their energies agreed within 0.13 meV per atom in nine of ten, but about one magnetic run in fifty ended in another state."}, "notes": ["The hull is built from a list of measured and predicted phases of these elements, in the same method. Most of those were relaxed by a learned potential and then loosely by DFT, which in a few left the potential's cell as it was.", "The formation energy leaves out zero-point energy, which matters with so much hydrogen, and in our tests those of compounds rich in N–H bonds lay 0.06 to 0.19 eV per atom below their measured enthalpies.", "The cohesive energy is relative to free atoms, and not to free molecules.", "An organic compound can lie far above the hull and still keep, since its bonds change only over high barriers.", "The groups are judged by their atoms' distances, and leave out bonds to metals.", "A label such as C1 counts that element's sites, in the structure's order.", "The formation energy is relative to graphite, H₂ molecules, O₂ molecules and N₂ molecules.", "Our list of phases has no other structure of this formula, so none was compared.", "In a crystal of molecules, the gap in r²SCAN+rVV10 was typically 35 to 45% narrower than by G₀W₀ in our tests."], "values": {"formation_energy_eV_per_atom": -0.476, "energy_above_hull_meV_per_atom": 112, "cohesive_energy_eV_per_atom": 4.43, "band_gap_eV": 5.17, "gap_is_direct": false, "least_direct_gap_eV": 5.22, "density_g_per_cm3": 1.47, "volume_Å3_per_atom": 7.67, "magnetic_order": "none", "covalent_groups_of_non_metals_per_formula_unit": {"C6H18N2": 1, "C4H4O4": 1, "C4H6O4": 1}, "dimensions_of_bonding": 0, "is_polar": false, "nearest_neighbours_Å": {"H–O": 1.05, "H–N": 1.07, "C–H": 1.08, "C–O": 1.22}, "neighbours": {"C1": "2 H at 1.09 Å (108° apart), 1 N at 1.49 Å and 1 C at 1.52 Å (N–C–C 110°)", "C2 and C4": "3 H at 1.08 to 1.09 Å and 1 N at 1.49 Å", "C3 and C5": "2 O at 1.22 to 1.32 Å (121 to 122° apart) and 1 C at 1.51 to 1.52 Å", "C6 and C7": "2 H at 1.09 to 1.10 Å (105° apart) and 2 C at 1.51 to 1.52 Å (C–C–C 112 to 114°)", "H1, H2, H4, H6, H7, H8, H9, H10, H11, H12, H13 and H14": "1 C at 1.08 to 1.10 Å", "H3": "1 O at 1.05 Å, facing 1 O at 1.44 Å (O–H···O 177°)", "H5": "1 N at 1.07 Å, facing 1 O at 1.64 Å (N–H···O 168°)", "O1, O3 and O4": "1 C at 1.22 to 1.27 Å", "O2": "1 H at 1.05 Å and 1 C at 1.32 Å", "N": "1 H at 1.07 Å and 3 C at 1.49 Å"}, "lowest_mixture_of_other_formulas": [{"formula": "H2O", "space_group": "R-3", "share_of_atoms": 0.346, "formation_energy_eV_per_atom": -1.067, "structure_is_from": "the Materials Project"}, {"formula": "NH3·H2O", "space_group": "Pbca", "share_of_atoms": 0.269, "formation_energy_eV_per_atom": -0.675}, {"formula": "C", "share_of_atoms": 0.24}, {"formula": "CH4", "space_group": "I-43m", "share_of_atoms": 0.144, "formation_energy_eV_per_atom": -0.258, "structure_is_from": "the Materials Project"}], "energy_above_that_mixture_meV_per_atom": 112}, "structure": {"cell": {"a": 5.477, "b": 8.387, "c": 8.803, "alpha": 97.1, "beta": 92.7, "gamma": 95.62}, "sites": [["C", "2i", 0.061, 0.4508, 0.0549], ["C", "2i", 0.0816, 0.8194, 0.0842], ["C", "2i", 0.2833, 0.3816, 0.6273], ["C", "2i", 0.3096, 0.2261, 0.0668], ["C", "2i", 0.2978, 0.9122, 0.6498], ["C", "2i", 0.3789, 0.447, 0.4859], ["C", "2i", 0.379, 0.9468, 0.4946], ["H", "2i", 0.0621, 0.5833, 0.8578], ["H", "2i", 0.0141, 0.9219, 0.1511], ["H", "2i", 0.029, 0.7603, 0.5392], ["H", "2i", 0.1704, 0.8562, -0.0161], ["H", "2i", 0.2297, 0.3334, 0.8745], ["H", "2i", 0.2087, 0.7664, 0.1569], ["H", "2i", 0.2284, 0.516, 0.1128], ["H", "2i", 0.2171, 0.1911, 0.166], ["H", "2i", 0.2327, 1.0039, 0.4397], ["H", "2i", 0.236, 0.5125, 0.4382], ["H", "2i", 0.368, 0.1216, -0.0016], ["H", "2i", 0.3881, 0.833, 0.4208], ["H", "2i", 0.3944, 0.3441, 0.3987], ["H", "2i", 0.4651, 0.3157, 0.1041], ["O", "2i", 0.0796, 0.2931, 0.6124], ["O", "2i", 0.1043, 0.8049, 0.6504], ["O", "2i", 0.4048, 0.4164, 0.7539], ["O", "2i", 0.4019, 0.9787, 0.7699], ["N", "2i", 0.1332, 0.2996, 0.9699]], "relaxed_in": "r²SCAN+rVV10", "before_relaxation": {"source": "a measured one from the Crystallography Open Database", "space_group": "P-1", "cell": {"a": 5.637, "b": 8.71, "c": 8.843, "alpha": 96.22, "beta": 93.41, "gamma": 97.6}, "sites": [["C", "2i", 0.0599, 0.451, 0.0532], ["C", "2i", 0.0959, 0.8084, 0.0882], ["C", "2i", 0.2815, 0.3851, 0.6257], ["C", "2i", 0.2907, 0.2324, 0.0613], ["C", "2i", 0.3032, 0.9138, 0.6511], ["C", "2i", 0.3801, 0.4486, 0.4851], ["C", "2i", 0.3808, 0.9477, 0.4956], ["H", "2i", 0.0468, 0.5765, 0.8689], ["H", "2i", 0.0479, 0.8958, 0.1487], ["H", "2i", 0.0554, 0.7808, 0.5645], ["H", "2i", 0.1745, 0.8437, 0.0024], ["H", "2i", 0.1943, 0.3341, 0.8834], ["H", "2i", 0.2044, 0.7598, 0.1491], ["H", "2i", 0.2056, 0.5115, 0.1035], ["H", "2i", 0.2138, 0.1975, 0.1479], ["H", "2i", 0.259, 0.997, 0.4449], ["H", "2i", 0.2648, 0.5079, 0.4414], ["H", "2i", 0.339, 0.1449, 0.0011], ["H", "2i", 0.3929, 0.85, 0.4345], ["H", "2i", 0.3962, 0.3615, 0.41], ["H", "2i", 0.4293, 0.3072, 0.0956], ["O", "2i", 0.0845, 0.2957, 0.6078], ["O", "2i", 0.108, 0.8123, 0.6524], ["O", "2i", 0.3931, 0.4229, 0.7527], ["O", "2i", 0.4097, 0.9745, 0.7693], ["N", "2i", 0.1195, 0.3062, 0.9667]]}}, "measured": ["Measured at 298 K: a = 5.637 Å, b = 8.710 Å, c = 8.843 Å, α = 96.22°, β = 93.41° and γ = 97.60° (Bruno et al., Acta Crystallographica C, 2004; COD 2014033). The relaxed volume is 6.6% smaller. In the measured cell, the relaxed fractional coordinates put every atom but H within 0.14 Å of its measured place, and every H within 0.32 Å. A measured place of H is often rough, above all where it was found with X-rays, which hardly see H and put it too near the atom that it is bonded to."], "notes_on_the_results": {"notes": ["DFT reaches this structure both by itself and after a learned potential has taken the relaxation's first steps. No distortion of lower symmetry was looked for, except any that an order of spins or orbitals brings, so the crystal may be unstable against one.", "Its volume ends 7% smaller than in the measured structure from which it began. The calculation leaves out thermal and zero-point expansion.", "The strongest bonds, judged by their lengths, form separate C₆H₁₈N₂, C₄H₆O₄ and C₄H₄O₄ groups, and the shortest contact between those is H–O at 1.44 Å. Between atoms other than H it is O–O at 2.49 Å.", "No moments survive from a start with parallel spins.", "The band gap is indirect, from the zone-boundary point k = (0.5, −0.5, 0.5) to the zone-boundary point k = (0, 0.5, 0). The least direct gap lies at the zone-boundary point k = (0, 0.5, 0). Here k is in the reciprocal axes of the conventional cell."]}, "run_times": {"relaxation_and_ground_state": ["The learned potential PET-MAD, first guess at the structure, which DFT may not use (52 atoms): 44 s on 4 vCPUs (AMD EPYC).", "r²SCAN+rVV10 single point, 2 runs (52 atoms, 24 k-points, spin-polarised): 10 to 15 s each on 16 vCPUs (AMD EPYC).", "r²SCAN+rVV10 relaxation, 3 runs (52 atoms): from 12 s (18 k-points, 10 steps) to 21 s (24 k-points, 11 steps) on 16 vCPUs (AMD EPYC), summing to 50 s.", "r²SCAN+rVV10 single point with band energies, 2 runs (52 atoms, 24 k-points): 11 s (bands at 44 k-points) and 20 s (bands at 105 k-points) on 16 vCPUs (AMD EPYC).", "Together these used 31 vCPU-minutes."]}}